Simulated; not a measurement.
{"film": "amorphous In–Zn oxide (In:Zn = 2:1)", "defect": "an oxygen vacancy", "method": "Plane-wave PAW DFT in VASP 6.6.1, with the potentials In_d, Ga_d_GW, Zn, O and H, at 450 eV, in a periodic amorphous cell of about 72 metal atoms, made self-consistent at the one k-point (¼, ¼, ¼). Each run begins with a rough one in PBEsol, which in a charged cell gives a BRMIX warning, as it starts from neutral atoms. Every run is a single point at a structure that r²SCAN relaxed in our DFT code, in a cell that a learned potential had quenched. A defect's structure is a minimum from a search about one site. It needn't be the lowest there, nor its charge the stable one. The cell has one defect for about 100 O, and a uniform background cancels any charge. Its O are matched to the perfect film's by the least movement, which also names any vacant site, and a distance from the defect is from the nearest of that site and its H. r²SCAN and LAK are meta-GGAs, and HSE06 is a screened hybrid. A quadrupole coupling, as NMR sees it, is C_Q = eQV_zz/h, where V_zz is the largest principal value in size of the electric field gradient at the nucleus, with the atoms at rest and no spin. η is that tensor's asymmetry, from 0 to 1, and near 1 the sign of C_Q means little. Q is 2.85783 for ²H, −25.58 for ¹⁷O, 772 for ¹¹⁵In, 107 for ⁷¹Ga and 122 for ⁶⁷Zn, in mb (Pyykkö, Mol. Phys. 116, 1328, 2018), the last good to 8%. The cores are frozen, so their polarisation is left out. The atoms described are any H, any hydroxyl's O, the nearest metal to any H on metal and, where electrons are trapped, the nearby metal or pair of metals whose spheres gain most s electrons in r²SCAN. Beside an H, those must also match the metals that hold the electrons in our DFT code. If that leaves no O or no metal, the most changed one is added, which is that within 4 Å whose 1s level the defect moves most, up or down. In, Ga and Zn count as bonded to O within 2.65, 2.35 and 2.5 Å, and to H within 2.45, 2.2 and 2.25, and H to O within 1.3.", "film's_making": "The film is modelled by 8 cubic, periodic and stoichiometric cells of 168 atoms, with no surface and no hydrogen of their own. A learned potential cooled each from a melt, at 30 K/ps from 1,900 to 700 K, at no pressure. Most compositions were cooled more slowly, but those like this one then tend to crystallise. r²SCAN relaxed the cells to zero pressure, though a cube keeps a shear stress of about 1 GPa, and aged them: it put a vacancy (neutral, and +2) or a proton at each O, or a hydride beside each metal atom, relaxed, undid that and relaxed again, and kept any form that was over 0.04 eV lower with no O–O or metal–metal bond. A wider search can still find lower ones. A sputtered or ALD film isn't made so, and its structure may differ.", "known_errors": "Against PySCF's r²SCAN with all electrons in 11 small molecules, the gradients at In, Ga and Zn were on average 10 to 12% too small with the usual potentials, and 2 to 4% with semicore ones, which free the next s and p shells. With either they were about 4% too small at O, and 3% too large at H. In four cells of amorphous InGaZnO₄, semicore potentials raised In's by 10%, Ga's by 9% and Zn's by 4%. No value here is corrected for that. In five defects' cells with the usual potentials, a cutoff of 600 eV or four k-points moved an element's in r²SCAN by under 1% on average. No larger cell was tried, and no second code has repeated a film.", "lab_check": "Against seven measured couplings of Zn, Ga and O in crystalline oxides and hydroxides, r²SCAN's median miss was 20%, which misses our bar of 15%, LAK's 20% and HSE06's 18%. r²SCAN's were 20 to 26% too small at three Ga, 43% at the one Zn, and up to 17% too large at three O. With semicore potentials, which we tried afterwards, its median miss was 18%. We found none at In or H, or in a film.", "series": "Quadrupole couplings: oxygen vacancies in amorphous In–Zn oxide (In:Zn = 2:1)", "cell": {"name": "cell 4, site 144", "atoms_with_no_defect": "In48 Zn24 O96", "side_Å": 13.02, "film's_density_g/cm³": 6.48}, "charge": "+2", "metals_about_the_vacant_site_in_the_perfect_film": "InZn3", "atoms_within_4_Å_of_the_defect_or_described_below,_by_their_numbers_in_this_cell,_xyz_in_Å": "the vacant site: 0.00 0.00 0.00; O 147: 1.57 -0.30 0.16; Zn 58: 0.75 -0.40 -1.64; Zn 48: 1.09 1.56 0.70; In 32: 1.02 -1.80 1.67; Zn 57: -1.85 -1.45 -1.30; O 84: 0.09 2.73 -0.52; O 97: -0.23 -2.24 -1.68; O 98: -0.29 0.90 -2.69; O 120: -0.99 -1.30 2.43; O 152: 0.00 2.26 2.31; O 78: -2.86 1.55 -0.08; In 42: -1.66 2.23 -1.71; In 29: -0.52 0.56 3.36; O 145: -3.04 -1.65 0.13; O 162: 1.46 -0.42 3.22; O 86: 0.98 -3.56 0.58; O 90: 1.97 -0.97 -3.03; Zn 69: 3.72 -0.51 -0.01; O 128: -2.89 -0.26 -2.39; In 5: -3.14 -0.71 1.98; O 81: 2.70 1.98 1.87", "about_this_form": ["A wider search in r²SCAN has since found a lower form at this site and charge."], "nuclei": [{"nucleus": "¹⁷O of atom 147", "is": "the most changed O within 4 Å", "neighbours_(and_how_many_O_each_metal_has)": "Zn at 1.98 Å (4 O), Zn at 2.00 Å (4 O), Zn at 2.16 Å (4 O), In at 2.20 Å (5 O)", "from_the_defect_Å": 1.61, "in_the_perfect_film": "Zn at 1.94 Å (4 O), In at 2.15 Å (6 O), Zn at 2.21 Å (5 O), In at 2.23 Å (5 O)", "moved_from_there_Å": 1.47, "in_the_perfect_film_in_r²SCAN": {"C_Q_MHz": -2.97, "η": 1.0}, "C_Q_MHz": {"r²SCAN": -1.92, "LAK": -1.85, "HSE06": -2.02}, "η": {"r²SCAN": 0.4, "LAK": 0.48, "HSE06": 0.42}}, {"nucleus": "⁶⁷Zn of atom 57", "is": "the most changed metal within 4 Å", "neighbours": "O at 1.84, 1.88 and 1.92 Å; nearest metal Zn at 2.71 Å", "from_the_defect_Å": 2.68, "in_the_perfect_film": "O at 1.93, 1.95, 2.00 and 2.03 Å; nearest metal Zn at 2.66 Å", "moved_from_there_Å": 0.64, "in_the_perfect_film_in_r²SCAN": {"C_Q_MHz": -15.7, "η": 0.58}, "C_Q_MHz": {"r²SCAN": 52.9, "LAK": 53.7, "HSE06": 53.6}, "η": {"r²SCAN": 0.38, "LAK": 0.37, "HSE06": 0.41}}], "other_atoms_within_4_Å": {"columns": "the atom (and its neighbours), its distance from the defect in Å, C_Q in MHz in the perfect film in r²SCAN, the same here in r²SCAN, LAK and HSE06, and η here in r²SCAN", "rows": ["Zn 58 (4 O, was 5 O) 1.85 46.3 16.8 17.2 17.1 0.60", "Zn 48 (4 O) 2.02 13.8 26.8 27.4 27.1 0.37", "In 32 (5 O) 2.66 -316 -318 -315 -339 0.24", "O 84 (In2Zn, was In3Zn) 2.78 1.86 -2.50 -2.36 -2.60 0.84", "O 97 (InZn3, was In2Zn3) 2.81 1.84 2.29 2.18 2.41 0.85", "O 98 (In2Zn2) 2.86 2.05 2.97 2.89 3.11 0.49", "O 120 (In4) 2.93 -1.83 1.89 1.78 2.02 0.76", "O 152 (In3Zn) 3.23 -3.30 -2.88 -2.62 -3.13 0.35", "O 78 (In3) 3.25 -3.83 -3.63 -3.39 -3.84 0.26", "In 42 (5 O) 3.26 233 261 258 275 0.69", "In 29 (5 O) 3.45 234 -184 -181 -193 0.75", "O 145 (In3Zn) 3.46 -2.66 -3.40 -3.15 -3.58 0.56", "O 162 (In3) 3.56 5.12 4.28 4.01 4.52 0.53", "O 86 (In2Zn) 3.74 5.75 -4.52 -4.14 -4.87 0.99", "O 90 (InZn3) 3.74 1.79 -2.61 -2.49 -2.74 0.37", "Zn 69 (4 O) 3.75 22.7 -23.7 -24.1 -24.6 0.52", "O 128 (InZn3) 3.76 3.30 2.53 2.44 2.60 0.74", "In 5 (5 O) 3.78 188 -301 -298 -323 0.38", "O 81 (In2Zn2) 3.83 -2.03 -2.85 -2.74 -2.98 0.57"]}, "run_times": ["r²SCAN ground state, with core levels and field gradients, in VASP, 2 runs (167 to 168 atoms): 661 to 707 s each on 16 vCPUs (AMD EPYC, Intel Xeon).", "LAK ground state, with core levels and field gradients, in VASP (167 atoms): 498 s on 16 vCPUs (Intel Xeon).", "HSE06 ground state, with core levels and field gradients, in VASP (167 atoms): 3,486 s on 16 vCPUs (Intel Xeon)."]}